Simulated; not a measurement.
{"material": "amorphous SiO₂/largely crystalline HfO₂ with an oxide layer of 75% V and 25% Tc", "family": "dipole layers between amorphous silica and largely crystalline hafnia", "design": {"dopant": "Tc", "codopant": "V", "share": 75}, "added_cations_1e14_per_cm2": {"Tc": 1.81, "V": 5.44}, "method": "Learned potentials made this structure. NEP89 quenched the two films, and PET-MAD relaxed them, and then, with every mass set to 25 u, melted the middle of the stack at 5000 K, held it at 3200 K for 4.5 ps, cooled it to 1400 K in 9 ps and then to 100 K, and relaxed it. r²SCAN at 500 eV (PAW, Γ point, dipole correction) then relaxed it for up to 12 steps, towards 0.12 eV/Å. Atoms tagged 0 stayed where the potentials put them, and those tagged 2 moved as one body. The undoped stacks' and crystalline oxides' values were calculated beforehand in the DFT code, with the same PAW files. A threshold shift is the vacuum step of a blank, which is the same stack with a layer of HfO₂, less this stack's. In trials with Tc alone, no chain of bonds joined the silica to the hafnia in 8 of 11 cells. The shift of such a cell is that of two separate faces with the oxide between them, and not of a bonded gate stack.", "check_against_measurements": "This method missed its check: for six elements, differences between mean shifts were 0.32 V off, where 0.25 was allowed and predicting no change gives 0.44. That supports a large change's direction, and not its size. The other quantities are unchecked. No measured shift was compared for Tc. No measured shift was compared for V.", "limits": "There is no silicon channel, gate metal or fixed charge, and the layer was put at the interface by hand. The potentials have no explicit long-range electrostatics. PET-MAD's energies favour large dipoles more than r²SCAN's do, so it probably exaggerates differences between layers. The slab's free faces can set its gap. The melt's height is fixed by an assumed volume for each oxide, which the added thickness mostly repeats.", "note": "This is one small glass. Its step scatters from glass to glass by 0.6 to 1.2 V, depending on the layer, so only the mean of many is a prediction. A state's shares are as the DFT code divides it among the atoms, and another division would give other shares.", "zero_of_the_shifts": "The blank only adds HfO₂ to HfO₂, which should shift nothing, yet its vacuum step lies 0.26 ± 0.05 V from that of the stack with no layer, for an unknown cause. So the zero of these shifts is unsure by about that much, and those from the blank were mostly more negative than the measured ones. This layer's mean shift is negative from the blank and positive from the stack with no layer, so the calculation doesn't show which way it moves a threshold.", "r2SCAN": {"vacuum_step_hafnia_less_silica_eV": -0.77, "slab_gap_eV": 1.417, "highest_filled_state_shares": {"Si": 0.0, "O": 0.95, "Hf": 0.05, "V": 0.0, "Tc": 0.0}, "lowest_empty_state_shares": {"Si": 0.01, "O": 0.48, "Hf": 0.0, "V": 0.06, "Tc": 0.45}, "threshold_shift_V": -0.603, "largest_force_left_eV_per_angstrom": 0.37, "dopants": {"Tc": {"effective_coordination_number": 3.87, "oxygen_bond_angstrom": 1.71, "share_of_its_oxygens_on_Si": 0.12, "share_of_its_oxygens_on_Hf": 0.12}, "V": {"effective_coordination_number": 3.58, "oxygen_bond_angstrom": 1.713, "share_of_its_oxygens_on_Si": 0.32, "share_of_its_oxygens_on_Hf": 0.27}}, "Si_O_Si_bridges": 44, "oxygens_on_one_Si": 8, "O_O_bonds": 0}, "structure_from_the_learned_potentials": {"cell_angstrom": [10.5, 10.5, 31.0], "elements": "Si Si Si O Si O Si O O O O Si Si Si Si O O Si O Si Si O O Si O Si O O Si O O Si O Si O Si Si O Si Si Si O O O O O O O O Si O O O O Si O O O O O O O O O O O O O O O O O O Hf Hf O O O O O O O O O Hf O O O O O O O O Hf O O O Hf O Hf O O Hf O Hf Hf Hf O O O Hf O O Hf Hf O O Hf O O Hf Hf O O O Hf Hf O O Hf Hf O Hf O O O O Hf Hf O O Hf O O O O O V O O O O O Tc O O V O Tc O O O V O O V V V O O O O O O", "tags": "101111000111011101011101101001101000010001110000010101001001000001010111211112112111222122212111221211221122222222112222112121111211212112121221111111111111111111111111111111", "positions_angstrom": [[1.664, 8.084, 13.065], [4.583, 10.281, 6.403], [4.509, 6.311, 10.609], [8.163, 8.828, 14.973], [6.702, 8.153, 14.958], [8.319, 3.938, 10.376], [7.96, 3.932, 8.789], [3.571, 0.845, 5.646], [2.392, 4.998, 7.908], [0.443, 5.462, 14.825], [5.754, 7.059, 9.888], [6.009, 6.052, 13.067], [2.43, 1.911, 6.162], [2.664, 2.992, 12.17], [4.187, 3.41, 10.409], [3.079, 0.547, 10.138], [4.439, 0.126, 8.006], [0.677, 5.242, 13.25], [9.932, 1.533, 7.662], [8.573, 5.149, 11.433], [9.711, 10.218, 10.964], [1.013, 7.228, 16.666], [4.771, 2.489, 9.184], [2.148, 0.243, 11.441], [4.779, 4.822, 10.063], [3.667, 1.329, 8.808], [3.069, 6.691, 10.034], [2.744, 3.464, 5.734], [8.448, 7.494, 6.96], [5.712, 5.181, 14.382], [0.602, 0.496, 11.098], [3.612, 7.319, 6.69], [1.238, 6.624, 12.506], [7.721, 10.218, 6.222], [0.664, 5.128, 6.042], [2.115, 6.365, 8.739], [6.062, 6.389, 8.429], [0.331, 8.74, 13.784], [2.249, 4.91, 6.283], [8.604, 1.15, 8.515], [9.87, 1.815, 6.058], [2.53, 3.295, 10.529], [10.115, 8.732, 10.48], [8.82, 6.493, 10.557], [9.361, 3.34, 5.721], [0.924, 1.578, 5.593], [7.606, 2.42, 8.33], [9.434, 7.773, 8.238], [8.337, 8.736, 5.92], [9.892, 7.334, 9.701], [4.711, 6.505, 7.569], [8.764, 2.025, 17.817], [7.852, 10.403, 7.834], [8.874, 10.078, 12.357], [9.651, 4.77, 6.464], [9.295, 4.494, 8.037], [0.675, 6.4, 9.447], [6.132, 10.405, 5.877], [3.072, 6.178, 5.634], [7.181, 5.346, 12.227], [4.128, 8.732, 6.104], [7.008, 7.414, 7.654], [8.808, 6.131, 6.13], [6.715, 4.896, 8.419], [2.352, 7.602, 7.7], [2.428, 1.427, 12.539], [8.712, 0.802, 5.478], [2.288, 9.205, 12.032], [2.51, 1.845, 7.79], [8.835, 0.679, 10.022], [4.649, 6.319, 12.206], [9.81, 4.849, 12.432], [8.687, 1.673, 25.448], [3.216, 6.88, 21.324], [8.498, 10.439, 21.367], [4.692, 6.933, 19.928], [4.601, 10.408, 19.91], [8.656, 3.424, 23.494], [2.041, 8.709, 21.595], [9.83, 6.967, 19.924], [1.002, 8.659, 25.522], [4.584, 8.674, 21.837], [5.957, 1.58, 18.063], [1.73, 3.49, 19.806], [4.811, 5.161, 23.978], [8.69, 8.665, 25.458], [8.654, 10.412, 23.502], [0.093, 5.048, 17.863], [5.931, 3.415, 23.682], [3.441, 1.666, 25.46], [8.659, 6.923, 23.492], [4.521, 1.651, 21.851], [0.686, 6.918, 23.692], [3.133, 3.425, 21.31], [3.018, 10.322, 14.548], [9.813, 5.195, 21.81], [3.442, 8.656, 25.448], [7.4, 6.914, 25.074], [2.026, 1.477, 21.247], [10.066, 5.169, 23.979], [6.83, 3.383, 16.118], [6.5, 8.619, 18.034], [7.395, 3.419, 25.074], [3.407, 6.895, 23.5], [8.462, 6.903, 21.399], [3.263, 10.362, 21.397], [10.067, 8.664, 23.991], [3.401, 10.418, 23.503], [3.402, 3.406, 23.494], [3.44, 5.152, 25.454], [10.067, 1.667, 23.986], [1.0, 1.667, 25.516], [0.997, 5.167, 25.512], [7.398, 10.416, 25.082], [5.89, 8.743, 20.117], [8.871, 7.249, 17.354], [0.679, 3.417, 23.695], [2.151, 10.413, 25.091], [6.251, 8.662, 25.506], [0.68, 10.414, 23.708], [8.373, 3.447, 21.398], [5.818, 5.1, 20.076], [6.246, 5.166, 25.503], [2.037, 9.785, 19.202], [8.687, 5.173, 25.445], [0.579, 5.197, 20.052], [5.869, 1.669, 20.25], [7.012, 3.378, 19.854], [7.108, 10.492, 19.899], [2.15, 6.909, 25.085], [0.58, 8.554, 20.22], [1.81, 6.904, 19.795], [4.81, 1.666, 23.984], [9.826, 8.653, 21.866], [6.248, 1.672, 25.507], [9.734, 3.474, 19.927], [7.318, 8.639, 21.558], [4.818, 8.66, 23.981], [0.435, 1.863, 20.035], [5.926, 10.416, 23.697], [1.165, 1.466, 18.067], [2.151, 3.413, 25.083], [5.932, 6.911, 23.683], [4.543, 5.137, 21.793], [6.388, 5.454, 17.916], [9.806, 1.698, 21.818], [1.78, 4.032, 13.015], [5.898, 4.99, 16.162], [7.241, 5.22, 21.557], [7.294, 1.679, 21.716], [2.62, 7.802, 14.35], [4.437, 4.57, 16.526], [10.041, 10.4, 19.949], [4.364, 0.158, 15.469], [7.373, 0.655, 15.943], [3.672, 0.716, 17.021], [9.383, 9.717, 14.006], [6.478, 6.974, 16.055], [7.288, 1.929, 17.023], [3.344, 8.574, 16.878], [4.33, 3.142, 12.042], [5.02, 1.525, 14.79], [10.054, 5.788, 16.465], [2.035, 5.176, 21.585], [4.541, 3.419, 19.887], [2.015, 8.317, 15.966], [7.277, 7.137, 17.856], [2.04, 0.122, 17.72], [7.212, 6.897, 19.684], [5.552, 9.324, 15.228], [1.126, 9.871, 16.483], [9.797, 0.569, 14.691], [6.464, 7.551, 13.497], [8.661, 5.122, 16.021]]}, "structure_after_r2SCAN": {"cell_angstrom": [10.5, 10.5, 31.0], "elements": "Si Si Si O Si O Si O O O O Si Si Si Si O O Si O Si Si O O Si O Si O O Si O O Si O Si O Si Si O Si Si Si O O O O O O O O Si O O O O Si O O O O O O O O O O O O O O O O O O Hf Hf O O O O O O O O O Hf O O O O O O O O Hf O O O Hf O Hf O O Hf O Hf Hf Hf O O O Hf O O Hf Hf O O Hf O O Hf Hf O O O Hf Hf O O Hf Hf O Hf O O O O Hf Hf O O Hf O O O O O V O O O O O Tc O O V O Tc O O O V O O V V V O O O O O O", "tags": "101111000111011101011101101001101000010001110000010101001001000001010111211112112111222122212111221211221122222222112222112121111211212112121221111111111111111111111111111111", "positions_angstrom": [[1.826, 8.217, 13.037], [4.583, 10.281, 6.403], [4.562, 6.312, 10.658], [8.487, 9.084, 14.916], [7.045, 8.366, 14.884], [8.32, 3.958, 10.388], [7.96, 3.932, 8.789], [3.571, 0.845, 5.646], [2.392, 4.998, 7.908], [0.579, 5.731, 14.789], [5.759, 7.068, 9.872], [6.13, 6.244, 13.104], [2.43, 1.911, 6.162], [2.559, 3.082, 12.098], [4.197, 3.397, 10.428], [3.213, 0.623, 10.193], [4.439, 0.126, 8.006], [0.715, 5.421, 13.223], [9.932, 1.533, 7.662], [8.576, 5.182, 11.439], [9.796, 10.278, 10.87], [1.652, 7.558, 16.544], [4.771, 2.489, 9.184], [2.106, 0.349, 11.327], [4.916, 4.79, 10.264], [3.667, 1.329, 8.808], [3.114, 6.602, 10.032], [2.744, 3.464, 5.734], [8.448, 7.494, 6.96], [5.796, 5.52, 14.496], [0.685, 0.522, 10.619], [3.612, 7.319, 6.69], [1.21, 6.83, 12.487], [7.721, 10.218, 6.222], [0.664, 5.128, 6.042], [2.115, 6.365, 8.739], [6.062, 6.389, 8.429], [0.766, 8.995, 14.067], [2.249, 4.91, 6.283], [8.604, 1.15, 8.515], [9.87, 1.815, 6.058], [2.528, 3.428, 10.464], [10.053, 8.738, 10.501], [8.796, 6.499, 10.523], [9.361, 3.34, 5.721], [0.924, 1.578, 5.593], [7.606, 2.42, 8.33], [9.434, 7.773, 8.238], [8.337, 8.736, 5.92], [9.885, 7.349, 9.703], [4.711, 6.505, 7.569], [9.198, 2.43, 17.442], [7.852, 10.403, 7.834], [9.338, 10.302, 12.432], [9.651, 4.77, 6.464], [9.295, 4.494, 8.037], [0.688, 6.436, 9.47], [6.132, 10.405, 5.877], [3.072, 6.178, 5.634], [7.208, 5.381, 12.274], [4.128, 8.732, 6.104], [7.008, 7.414, 7.654], [8.808, 6.131, 6.13], [6.715, 4.896, 8.419], [2.352, 7.602, 7.7], [2.099, 1.558, 12.428], [8.712, 0.802, 5.478], [2.233, 9.333, 11.92], [2.51, 1.845, 7.79], [8.761, 0.679, 10.04], [4.764, 6.516, 12.243], [9.837, 4.978, 12.443], [9.601, 1.994, 25.498], [4.099, 7.207, 21.377], [9.403, 10.746, 21.408], [5.582, 7.263, 20.006], [5.444, 10.699, 19.957], [9.571, 3.745, 23.543], [2.957, 9.089, 21.519], [10.69, 7.294, 19.922], [1.916, 8.98, 25.571], [5.496, 9.001, 21.903], [6.59, 1.81, 18.149], [2.61, 3.807, 19.849], [5.725, 5.482, 24.028], [9.604, 8.986, 25.507], [9.568, 10.734, 23.551], [0.981, 5.46, 17.92], [6.845, 3.736, 23.731], [4.355, 1.987, 25.51], [9.574, 7.244, 23.542], [5.442, 1.977, 21.906], [1.601, 7.239, 23.742], [4.017, 3.736, 21.36], [3.381, 10.564, 14.188], [10.721, 5.506, 21.834], [4.356, 8.978, 25.498], [8.315, 7.236, 25.124], [2.943, 1.771, 21.241], [10.981, 5.49, 24.029], [6.843, 3.764, 16.202], [7.199, 8.86, 18.058], [8.309, 3.74, 25.124], [4.322, 7.216, 23.55], [9.364, 7.208, 21.437], [4.19, 10.705, 21.504], [10.981, 8.985, 24.041], [4.315, 10.739, 23.553], [4.316, 3.727, 23.544], [4.354, 5.473, 25.504], [10.981, 1.988, 24.036], [1.914, 1.988, 25.566], [1.911, 5.488, 25.562], [8.312, 10.738, 25.132], [6.738, 9.08, 20.164], [9.485, 7.43, 17.19], [1.593, 3.738, 23.745], [3.066, 10.734, 25.141], [7.165, 8.983, 25.555], [1.594, 10.735, 23.758], [9.28, 3.759, 21.432], [6.676, 5.396, 20.15], [7.16, 5.487, 25.553], [2.712, 9.906, 18.856], [9.601, 5.494, 25.494], [1.472, 5.51, 20.084], [6.768, 1.983, 20.306], [7.882, 3.69, 19.9], [7.983, 10.801, 19.944], [3.064, 7.23, 25.134], [1.452, 8.863, 20.209], [2.692, 7.2, 19.858], [5.724, 1.987, 24.034], [10.734, 8.962, 21.901], [7.162, 1.993, 25.557], [10.598, 3.76, 19.919], [8.22, 8.916, 21.546], [5.732, 8.982, 24.031], [1.333, 2.179, 20.057], [6.84, 10.737, 23.747], [1.897, 1.747, 18.063], [3.065, 3.734, 25.132], [6.847, 7.232, 23.733], [5.437, 5.452, 21.842], [6.911, 5.789, 17.953], [10.723, 2.023, 21.856], [1.801, 4.208, 12.956], [6.085, 5.457, 16.28], [8.144, 5.542, 21.597], [8.21, 1.988, 21.753], [2.973, 7.956, 14.138], [4.622, 5.368, 16.807], [10.921, 10.722, 19.994], [4.724, 0.414, 15.126], [7.578, 1.122, 15.711], [4.161, 1.2, 16.613], [9.764, 9.989, 14.096], [6.942, 7.242, 16.044], [7.632, 2.319, 16.886], [3.771, 9.22, 16.471], [4.229, 3.025, 12.046], [5.484, 1.635, 14.289], [10.56, 5.934, 16.6], [2.938, 5.487, 21.63], [5.408, 3.731, 19.937], [2.359, 8.71, 15.692], [7.916, 7.36, 17.871], [2.624, 0.368, 17.488], [8.118, 7.119, 19.625], [5.922, 9.554, 15.058], [1.485, 10.243, 16.371], [10.069, 0.848, 14.812], [6.788, 7.698, 13.443], [9.312, 4.94, 16.556]]}, "run_times": ["melt and quench of 2 cells with the learned potential PET-MAD, 64 runs (174 atoms): 2,580 to 5,944 s each on 4 vCPUs (AMD EPYC, Intel Xeon).", "r²SCAN relaxation, 127 runs (174 atoms): 127 to 1,290 s each on 16 vCPUs (AMD EPYC, Intel Xeon).", "HSE06 single point, 4 runs (174 atoms): 1,443 to 2,003 s each on 16 vCPUs (Intel Xeon)."]}